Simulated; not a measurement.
{"title": "Pt dissolved in IrSi", "series": ["Guests in IrSi, between the sites", "Guests in IrSi, on the Ir site", "Guests in IrSi, on the Si site", "Pt in silicides, between the sites", "Pt in silicides, on a metal's site", "Pt in silicides, on a non-metal's site"], "method": "Plane-wave PAW DFT in our DFT code, in a neutral periodic cell of the ideal crystal, of fixed size, at 0 K, with no zero-point energy or spin–orbit coupling. The learned potential PET-OMat-S 1.0 proposed starting structures, and gives none of the values. r²SCAN relaxed them with quicker settings: a 2×2×2 k-mesh, a smearing of 0.2 eV, coarser grids, larger cores for a host's late metals, and plane waves that fade out around 390 eV. r²SCAN's energies are single points at those structures, on a 6×6×5 mesh (interpolated from a coarser one) with that cutoff at 570 eV and a search for lower electronic and magnetic states, and are extrapolated from a smearing of 0.1 eV to none. PBEsol, RPBE and optB86b-vdW gave single points on the coarse mesh, with spin only where r²SCAN has moments and with those structures stretched to each one's own lattice, and take r²SCAN's correction for the mesh.", "definitions": "A solution energy is that of putting one guest atom in the crystal, and is positive where that costs energy. The guest comes from face-centred cubic Pt. A removed host atom goes to a reservoir at either of two limits. Each is where the host meets that pure element (face-centred cubic Ir; diamond-cubic Si) or, if that comes first, where the other element's vacancies cost nothing. Each method has its own limits, which are named as in r²SCAN. These are outer bounds, which ignore antisites, the host's other compounds and any that the guest would form. A relaxation volume is by how much the defect would swell the crystal at a fixed shape (which the bulk modulus also assumes), from the cell's pressure. The strain energy is roughly what that swelling would take off the solution energy, and hasn't been taken off. A route's highest saddle includes the making of any vacancy, and so is its activation energy in equilibrium, along its easiest direction. Routes and sites that aren't listed aren't compared, and may be lower.", "known_errors": "These solution energies haven't been checked against measurements. Interstitials' barriers in compounds haven't been checked against measurements. In compounds, activation energies were on average 51% off the measured ones, and 9 of 10 were too high. That misses our mark for the values. In tests, a final mesh 1.6 times as dense moved 9 solution energies by 0.03 eV on average (0.9% of their size, and 0.06 eV at most). Cells of twice the size moved 15 solution energies by 0.05 eV on average (1.4% of their size, and 0.19 eV at most). VASP in our DFT code's place moved 9 solution energies by 0.01 eV on average (0.3% of their size, and 0.03 eV at most).", "doubts": ["Some of these results are doubtful; see the notes after them."], "host": {"name": "IrSi", "structure": "MnP type", "space_group": "Pnma (62)", "r²SCAN lattice constants, Å": [5.54, 3.259, 6.265], "r²SCAN bulk modulus, GPa": 242, "supercell": "96 sites, at least 11.61 Å from their images", "formation energy, eV per atom": {"r²SCAN": -0.73, "PBEsol": -0.73, "RPBE": -0.66, "optB86b-vdW": -0.65}, "r²SCAN mean Bader charges, e": {"Ir": -1.32, "Si": 1.32}, "r²SCAN chemical potentials, in eV from the pure elements'": {"Ir-rich": {"Ir": 0.0, "Si": -1.46}, "Si-rich": {"Ir": -1.46, "Si": 0.0}}}, "sites": {"on the Ir site": {"solution energy, eV": {"against pure Ir": {"r²SCAN": -0.28, "PBEsol": -0.3, "RPBE": -0.29, "optB86b-vdW": -0.31}, "Ir-rich": {"r²SCAN": -0.28, "PBEsol": -0.3, "RPBE": -0.29, "optB86b-vdW": -0.31}, "Si-rich": {"r²SCAN": -1.75, "PBEsol": -1.75, "RPBE": -1.61, "optB86b-vdW": -1.61}}, "agreement": "r²SCAN, PBEsol, RPBE and optB86b-vdW put its value against pure Ir from -0.31 to -0.28 eV, a spread of 11% of r²SCAN's value.", "in r²SCAN": {"guest's nearest atoms' distances, Å": {"Si": [2.42, 2.42, 2.48, 2.52, 2.6, 2.6], "Ir": [2.79, 2.8, 3.04, 3.04]}, "guest's Bader charge, e": -1.18, "guest's Bader volume, Å³": 19.2, "guest's moment, μB": 0.0, "relaxation volume, Å³": 1.4, "those distances in the perfect crystal, Å": {"Si": [2.4, 2.4, 2.44, 2.46, 2.56, 2.56], "Ir": [2.83, 2.83, 3.04, 3.04]}, "guest's distance from the site, Å": 0.02, "largest move of a host atom, Å": 0.08, "strain energy of the fixed cell, eV": 0.0, "atoms around the guest (x y z from it, Å)": "Si -1.00 -1.68 1.43; Si -1.00 1.69 1.43; Si -1.78 0.00 -1.73; Si 1.04 0.00 2.29; Si 1.79 -1.67 -0.89; Si 1.79 1.67 -0.89; Ir -2.73 0.00 0.55; Ir 2.75 0.00 0.55; Ir 0.00 -1.65 -2.56; Ir 0.00 1.65 -2.56; Ir 0.02 -3.33 0.00; Ir 0.02 3.34 -0.01"}}, "on the Si site": {"solution energy, eV": {"against pure Si": {"r²SCAN": 3.0, "PBEsol": 3.0, "RPBE": 2.78, "optB86b-vdW": 2.83}, "Ir-rich": {"r²SCAN": 1.54, "PBEsol": 1.55, "RPBE": 1.45, "optB86b-vdW": 1.53}, "Si-rich": {"r²SCAN": 3.0, "PBEsol": 3.0, "RPBE": 2.78, "optB86b-vdW": 2.83}}, "agreement": "r²SCAN, PBEsol, RPBE and optB86b-vdW put its value against pure Si from 2.78 to 3.00 eV, a spread of 7% of r²SCAN's value.", "in r²SCAN": {"guest's nearest atoms' distances, Å": {"Si": [2.53, 2.54, 3.26, 3.27], "Ir": [2.63, 2.64, 2.64, 2.69, 2.73, 2.73]}, "guest's Bader charge, e": -0.52, "guest's Bader volume, Å³": 17.7, "guest's moment, μB": 0.0, "relaxation volume, Å³": 4.7, "those distances in the perfect crystal, Å": {"Ir": [2.4, 2.4, 2.44, 2.46, 2.56, 2.56], "Si": [2.71, 2.71]}, "guest's distance from the site, Å": 0.07, "largest move of a host atom, Å": 0.29, "strain energy of the fixed cell, eV": 0.01, "atoms around the guest (x y z from it, Å)": "Si -1.89 -1.50 -0.76; Si -1.90 1.51 -0.76; Ir 1.86 0.00 -1.86; Ir -1.01 1.87 1.56; Ir -1.01 -1.86 1.57; Ir -0.92 0.01 -2.53; Ir 1.78 -1.85 0.93; Ir 1.78 1.85 0.93; Si 0.06 -3.26 -0.07; Si 0.06 3.27 -0.07; Si -2.60 0.00 2.29"}}, "added, as an interstitial": {"solution energy, eV": {"r²SCAN": 1.79, "PBEsol": 1.84, "RPBE": 1.57, "optB86b-vdW": 1.6}, "agreement": "r²SCAN, PBEsol, RPBE and optB86b-vdW put it from 1.57 to 1.84 eV, a spread of 15% of r²SCAN's value.", "in r²SCAN": {"form": "The guest is on a site of Ir, 0.2 Å from its centre. An atom of Ir (2.8 Å from the guest) lies off the sites, 2.25 Å from an atom of Si.", "guest's nearest atoms' distances, Å": {"Si": [2.43, 2.52, 2.52, 2.69, 2.7, 2.97], "Ir": [2.77, 2.81, 2.88, 2.96, 2.96]}, "guest's Bader charge, e": -0.76, "guest's Bader volume, Å³": 18.7, "guest's moment, μB": 0.0, "relaxation volume, Å³": 20.6, "atoms around the guest (x y z from it, Å)": "Si -1.76 0.00 -1.68; Si 1.79 -1.63 -0.71; Si 1.79 1.63 -0.71; Si -0.98 1.99 1.54; Si -0.97 -1.99 1.54; Ir -0.99 0.00 2.59; Ir -2.74 0.00 0.62; Ir 2.78 0.00 0.76; Ir 0.05 1.75 -2.38; Ir 0.05 -1.75 -2.39; Si 1.31 0.00 2.66; Ir 0.11 3.46 0.15; Ir 0.11 -3.46 0.15", "strain energy of the fixed cell, eV": 0.24}}}, "compared": {"Ir-rich": {"lowest of these sites": {"r²SCAN": "Ir site", "PBEsol": "Ir site", "RPBE": "Ir site", "optB86b-vdW": "Ir site"}, "each route's highest saddle over the guest on its lowest site, eV": {"as an interstitial": {"r²SCAN": 3.8, "PBEsol": 3.62, "RPBE": 3.5, "optB86b-vdW": 3.63}, "by Ir vacancies": {"r²SCAN": 4.88, "PBEsol": 4.92, "RPBE": 4.39, "optB86b-vdW": 4.42}, "by Si vacancies": {"r²SCAN": 4.14, "PBEsol": 4.4, "RPBE": 3.88, "optB86b-vdW": 4.32}}, "lowest of these routes": {"r²SCAN": "as an interstitial", "PBEsol": "as an interstitial", "RPBE": "as an interstitial", "optB86b-vdW": "as an interstitial"}}, "Si-rich": {"lowest of these sites": {"r²SCAN": "Ir site", "PBEsol": "Ir site", "RPBE": "Ir site", "optB86b-vdW": "Ir site"}, "each route's highest saddle over the guest on its lowest site, eV": {"as an interstitial": {"r²SCAN": 5.26, "PBEsol": 5.07, "RPBE": 4.83, "optB86b-vdW": 4.93}, "by Ir vacancies": {"r²SCAN": 3.42, "PBEsol": 3.47, "RPBE": 3.06, "optB86b-vdW": 3.12}, "by Si vacancies": {"r²SCAN": 8.53, "PBEsol": 8.77, "RPBE": 7.86, "optB86b-vdW": 8.21}}, "lowest of these routes": {"r²SCAN": "by Ir vacancies", "PBEsol": "by Ir vacancies", "RPBE": "by Ir vacancies", "optB86b-vdW": "by Ir vacancies"}}}, "notes_on_the_results": {"doubts": ["The route by Ir vacancies has doubts, which its own record lists.", "The route by Si vacancies has doubts, which its own record lists."]}, "run_times": ["r²SCAN relaxation of the perfect supercell, in our DFT code (96 atoms): 40 s on 16 vCPUs (AMD EPYC).", "r²SCAN single points at the full cutoff, on the fine mesh with a search for lower electronic states, and on the coarse mesh, in our DFT code, 8 runs (96 to 97 atoms): 30 to 42 s each on one H100.", "single points in PBEsol, RPBE, optB86b-vdW, in our DFT code, 4 runs (96 to 97 atoms): 12 to 29 s each on one H100.", "relaxations of a reference crystal or molecule in each functional, in our DFT code, 8 runs (1 to 8 atoms): 8 to 105 s each on 8 vCPUs (AMD EPYC).", "a search for single sites' forms with the learned potential PET-OMat-S 1.0, which only proposes structures, 2 runs (96 atoms): 88 to 94 s each on 4 vCPUs (AMD EPYC).", "r²SCAN relaxations of one site, in our DFT code, 2 runs (96 atoms): 48 to 99 s each on 8 vCPUs (AMD EPYC 9755, Intel Xeon 6975P-C).", "a search for forms and paths with the learned potential PET-OMat-S 1.0, which only proposes structures (97 atoms): 1,344 s on 8 vCPUs (AMD EPYC).", "a stretch of the search for the lowest path, which is many r²SCAN relaxations and elastic bands, in our DFT code (97 atoms): 225 s on one H100."]}